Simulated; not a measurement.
{"capacitor": "A film of polar (Pca2₁) Hf₀.₅Zr₀.₅O₂ (001), 8 cation planes thick, at the polar bulk's lattice, between Re(0001) electrodes", "model": "It's a periodic stack at 0 K, which starts as one domain with abrupt, coherent interfaces, though the search may move their outermost anions. One slab of the electrode joins the film's top to the next image's bottom, which shorts the capacitor. The cell's area is 26.4 Å², each plane has 2 of the film's cations, and the electrodes are strained onto it. The alloy is one ordered arrangement, with the same composition in every layer, so its gap can differ from a random alloy's. Unless a change is named, the film starts stoichiometric, with each face ending in half of a plane of O, one for each outermost cation. Polarisation is counted from the cubic fluorite's, with every O kept between its two planes of cations.", "method": "Plane-wave PAW DFT in VASP 6.6.1 at 520 eV, with 6 irreducible k-points, Gaussian smearing of 0.15 eV and no spin. For each face the learned potential PET-MAD proposed structures, from a basin-hopping search of the registry and the outermost atoms' places, at one orientation of the electrode. Where it found several low ones, they were ranked by three DFT steps each, in a film of 6 cation planes whose middle was held as in the bulk. The whole stack's atoms and its third cell vector were then relaxed in r²SCAN+rVV10, with PET-MAD proposing the steps. Every other method is a single point on that structure. A barrier is the distance from the Fermi level to the film's band edge, extrapolated to its outermost cations along the straight line of the electrostatic potential at its middle's atoms, whose slope is the field. In a polar (001) fluorite that line is fitted with a tail from each face, which falls to 31% a plane, so its field is the one that the middle would have without the faces' distortions. r²SCAN+rVV10's edges are those of a crystal that repeats the film's middle, on a Γ-centred mesh and without spin–orbit coupling. Each other method's edges are those, moved by its difference from r²SCAN+rVV10 in the bulk. r²SCAN+rVV10, PBEsol, LDA and RPBE, whose gaps are too small, are each self-consistent in the whole stack, as is TASK, whose gap is wider. The values with HSE06's edges keep r²SCAN+rVV10's potential and Fermi level in the stack. The polarisation is the Berry phase of the crystal that repeats the middle, and the displacement field adds the electrons' response to the film's field, by PBEsol's optical permittivity. A layer's offset is null where it lacks a fifth or more of the bulk's anions. A contact is a pair within 1.2 times the sum of its covalent radii, and isn't a bond where anions lie between two metals.", "known_errors": "These ideal interfaces miss our marks against measured ones, which are rough, oxidised and full of defects. Our 52 barriers with HSE06's edges are a mean of 0.6 eV (28%) off, counting three that we couldn't calculate as wholly wrong, and their changes between electrodes 0.47 eV (94%), with 71% of signs right. In GaN the Fermi level always came out too near the valence band, by up to 1.2 eV. In our own tests, HSE06 in the whole stack differed from its edges alone by a mean of 0.15 eV, and by up to 0.7 (25%). An electrode twice as thick moved two stacks' barriers by up to 0.07 eV (3%), and Quantum ESPRESSO matched VASP's PBEsol barriers to a mean of 0.01 eV (under 1%). The barriers' changes on switching also miss our mark. Eight are a mean of 0.7 eV (130%) from measured ones, which is worse than guessing no change. SrRuO₃'s screening length on BaTiO₃ is 2.1 and 3.4 times two measured ones. An electrode twice as thick moved two stacks' changes by 0.05 eV (14 and 10%). Faces of nearly the same energy can have very different barriers, and the search can miss a lower one. Between HfO₂, Hf₀.₅Zr₀.₅O₂ and ZrO₂ on one electrode, beyond the usual shift between those films, 30% of the barriers differed by over 0.25 eV (14% of their mean), and the worst by 2.5 eV, which can reverse the change on switching. So such a difference may come from the face that was found, and not from the film or electrode.", "doubts": ["The electrode is strained by up to 5.5%."], "the_film's_bulk": {"lattice": "stress-free", "atoms_in_its_cell": 12, "that_cell's_r²SCAN+rVV10_edges_A": [5.245, 5.035, 5.057], "angles_deg": [90.0, 90.0, 90.0], "gaps_eV": {"r²SCAN+rVV10": 4.59, "PBEsol": 4.03, "LDA": 3.97, "RPBE": 4.14, "TASK": 5.33, "HSE06": 5.75}, "the_polar_phase's_r²SCAN+rVV10_polarisation_across_the_film_uC_per_cm2": 54.7, "its_PBEsol_optical_permittivity": 5.22}, "the_electrodes": {"crystal": "hcp Re", "face": "Re(0001)", "r²SCAN+rVV10_bulk_a_b_c_A": [2.756, 2.756, 4.456], "principal_strains_to_fit_the_film_percent": [5.5, -4.8], "atomic_planes": 6, "atoms_in_its_first_plane": {"Re": 4}}, "on_switching": {"about": "The downward state is the upward one inverted. Each polarity has its own lowest interfaces, so these include any change in their bonding or registry, which a real electrode may not follow. The effective screening length is ε₀ times the barrier's change over the displacement field's, and is negative where that bonding outweighs the imperfect screening.", "either_electrode": {"electron_barrier_with_the_polarisation_pointing_away_less_towards_it_eV": {"the_methods_agree_in_sign": "yes", "PBEsol_on_a_finer_k-mesh": -0.86}}}, "polarised_upwards": {"outcome": "It stays polar, with 112% of the bulk's polarisation across its middle.", "between_the_outermost_cation_planes_A": 17.6, "barriers_at_the_bottom_and_top_eV": {"HSE06's edges on r²SCAN+rVV10's line-up": {"for_electrons": [1.97, 2.89], "for_holes": [3.82, 2.9]}, "r²SCAN+rVV10": {"for_electrons": [1.55, 2.47], "for_holes": [3.09, 2.17]}, "PBEsol": {"for_electrons": [1.31, 2.17], "for_holes": [2.76, 1.89]}, "LDA": {"for_electrons": [1.27, 2.1], "for_holes": [2.75, 1.91]}, "RPBE": {"for_electrons": [1.36, 2.25], "for_holes": [2.82, 1.94]}, "TASK": {"for_electrons": [1.85, 2.85], "for_holes": [3.52, 2.52]}, "PBEsol_on_a_finer_k-mesh": {"for_electrons": [1.3, 2.17], "for_holes": [2.76, 1.9]}}, "r²SCAN+rVV10_in_the_middle": {"upward_polarisation_of_its_structure_at_no_field_uC_per_cm2": 61.5, "upward_displacement_field_uC_per_cm2": 63.9, "strain_across_the_film_percent": -0.4}, "r²SCAN+rVV10_cation_planes_from_the_bottom": {"height_A": [0.0, 2.51, 5.04, 7.56, 10.09, 12.6, 15.1, 17.6], "cations'_offset_above_their_layer's_anions_A": [null, 0.3, 0.32, 0.32, 0.33, 0.33, 0.33, null], "that_offset_in_the_bulk_A": [0.29, 0.29, 0.29, 0.29, 0.29, 0.29, 0.29, 0.29], "states_at_the_Fermi_level_per_eV_and_cation": [0.15, 0.0074, 0.00035, 3.1e-05, 4.8e-05, 0.0005, 0.0054, 0.14], "cations'_mean_Bader_charge_e": [2.45, 2.66, 2.67, 2.67, 2.67, 2.67, 2.67, 2.38]}, "r²SCAN+rVV10_interfaces": {"bottom": {"outermost_cations_to_the_electrode's_first_plane_A": 2.72, "that_plane's_buckling_A": 0.05, "outermost_non-metals'_heights_beyond_those_cations_A": {"O": [1.26, 1.32]}, "contacts_from_the_film_to_the_electrode": [{"pair": "O–Re", "per_nm2": 22.7, "shortest_and_mean_A": [2.07, 2.16]}, {"pair": "Hf–Re", "per_nm2": 15.1, "shortest_and_mean_A": [3.01, 3.35]}, {"pair": "Zr–Re", "per_nm2": 15.1, "shortest_and_mean_A": [3.01, 3.34]}], "Bader_charge_of_the_electrode's_nearer_half_e_per_nm2": 2.78, "outermost_non-metals'_mean_Bader_charges_e": {"O": -1.19}, "search": "PET-MAD relaxed 192 structures, and DFT tried 4. In J/m² over the chosen one they had 0.00, 0.11, 0.00, 0.21 in r²SCAN+rVV10, roughly, and 0.00, 0.03, 0.22, 0.22 on PET-MAD."}, "top": {"outermost_cations_to_the_electrode's_first_plane_A": 2.57, "that_plane's_buckling_A": 0.08, "outermost_non-metals'_heights_beyond_those_cations_A": {"O": [0.39, 0.4]}, "contacts_from_the_film_to_the_electrode": [{"pair": "O–Re", "per_nm2": 7.6, "shortest_and_mean_A": [2.16, 2.16]}, {"pair": "Hf–Re", "per_nm2": 15.1, "shortest_and_mean_A": [2.88, 3.23]}, {"pair": "Zr–Re", "per_nm2": 15.1, "shortest_and_mean_A": [2.88, 3.22]}], "Bader_charge_of_the_electrode's_nearer_half_e_per_nm2": -1.1, "outermost_non-metals'_mean_Bader_charges_e": {"O": -1.24}, "search": "Of 192 structures relaxed on PET-MAD, no other was distinct and low enough to try in DFT."}}, "r²SCAN+rVV10_structure": {"formula": "O32Zr8Hf8Re24", "cell_A": [[0.002, 5.035, 0.0], [-5.245, 0.0, 0.0], [-2.67, 0.736, 33.901]], "atoms_x_y_z_A": "Re -0.84 3.93 -7.17; Re -2.15 1.42 -7.14; Re -4.78 1.43 -7.13; Re -3.46 3.95 -7.11; Re -4.75 3.06 -4.87; Re -3.46 0.54 -4.87; Re -0.82 0.49 -4.84; Re -2.14 3.02 -4.84; Re -2.12 1.38 -2.75; Re -0.85 3.89 -2.73; Re -4.84 1.45 -2.72; Re -3.38 3.97 -2.70; O -3.54 0.64 -1.32; O -4.68 3.20 -1.26; Zr -2.84 2.39 -0.01; Hf -0.09 4.89 0.01; O -1.79 0.84 0.71; O -4.46 1.44 0.89; O -1.20 3.45 1.07; O -3.82 3.89 1.15; Zr -2.48 4.93 2.50; Hf -5.11 2.56 2.52; O -3.33 1.59 3.22; O -0.72 0.88 3.22; O -1.43 3.55 3.70; O -4.06 3.95 3.72; Hf -0.19 4.92 5.03; Zr -2.81 2.57 5.05; O -1.96 0.84 5.69; O -4.59 1.59 5.70; O -3.89 3.95 6.27; O -1.24 3.53 6.27; Hf -5.10 2.58 7.56; Zr -2.48 4.92 7.57; O -3.32 1.63 8.18; O -0.69 0.86 8.21; O -1.39 3.54 8.80; O -4.04 3.96 8.81; Hf -0.20 4.91 10.08; Zr -2.82 2.57 10.09; O -1.98 0.82 10.69; O -4.61 1.61 10.71; O -3.90 3.96 11.34; O -1.26 3.52 11.34; Hf -5.09 2.58 12.59; Zr -2.47 4.92 12.61; O -3.28 1.66 13.16; O -0.65 0.81 13.18; O -4.02 3.96 13.87; O -1.37 3.50 13.87; Hf -0.21 4.90 15.10; Zr -2.83 2.55 15.11; O -2.04 0.76 15.56; O -4.66 1.65 15.60; O -1.33 3.49 16.44; O -3.98 3.99 16.45; Hf -5.09 2.56 17.58; Zr -2.46 4.89 17.61; O -3.38 1.58 17.99; O -0.77 0.88 17.99; Re -3.50 1.29 20.12; Re -0.89 1.16 20.14; Re -4.82 3.78 20.18; Re -2.19 3.68 20.21; Re -4.83 2.14 22.26; Re -0.89 4.68 22.31; Re -2.21 2.12 22.32; Re -3.51 4.69 22.33; Re -3.50 1.22 24.57; Re -4.81 3.73 24.57; Re -2.18 3.74 24.58; Re -0.87 1.23 24.60"}}, "run_times": ["r²SCAN+rVV10 relaxation of the film's bulk crystal in VASP (12 atoms): 974 s on 32 vCPUs (AMD EPYC).", "r²SCAN+rVV10, PBEsol, LDA, RPBE, TASK band edges of the film's bulk crystal in VASP (12 atoms): 110 s on 32 vCPUs (AMD EPYC).", "HSE06 band edges of the film's bulk crystal in VASP (12 atoms): 2,856 s on 32 vCPUs (AMD EPYC).", "r²SCAN+rVV10 Berry phases and PBEsol optical permittivity of the film's bulk crystal in VASP (12 atoms): 1,084 s on 32 vCPUs (AMD EPYC).", "r²SCAN+rVV10 relaxation of an electrode's bulk crystal in VASP (2 atoms): 252 s on 16 vCPUs (AMD EPYC).", "search for an interface's structure with the learned potential PET-MAD, 2 runs (48 atoms): 254 to 312 s each on 32 vCPUs (AMD EPYC).", "first relaxation of a capacitor with the learned potential PET-MAD, 5 runs (60 to 72 atoms): 11 to 17 s each on 8 vCPUs (AMD EPYC).", "r²SCAN+rVV10 relaxation of a capacitor in VASP, with steps from PET-MAD, 5 runs (60 to 72 atoms): 814 to 2,043 s each on 32 vCPUs (AMD EPYC, Intel Xeon).", "r²SCAN+rVV10 single point of a capacitor in VASP, with Bader charges by critic2 (72 atoms): 853 s on 32 vCPUs (AMD EPYC).", "PBEsol, LDA, RPBE single points of a capacitor in VASP (72 atoms): 1,285 s on 32 vCPUs (AMD EPYC).", "PBEsol single point of a capacitor in VASP (72 atoms): 1,403 s on 32 vCPUs (AMD EPYC).", "r²SCAN+rVV10 single point of a capacitor with spin in VASP (72 atoms): 2,044 s on 32 vCPUs (AMD EPYC).", "TASK single point of a capacitor in VASP (72 atoms): 876 s on 32 vCPUs (AMD EPYC).", "r²SCAN+rVV10 band edges and Berry phase of a crystal that repeats the film's middle in VASP (12 atoms): 77 s on 32 vCPUs (Intel Xeon)."]}